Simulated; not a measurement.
{"material": "amorphous P₀.₈Nb₀.₂O₂.₅ on GaN", "family": "amorphous insulators on GaN and silicon carbide", "design": {"channel": "GaN", "host": "P", "guest": "Nb", "share": 0.2, "nitrogen": 0}, "what": "one cell of amorphous P₀.₈Nb₀.₂O₂.₅", "formula": "Nb6O75P24", "method": "Quenched from the melt with the learned potential PET-MAD, which also gave the vibrations, and relaxed with its cell in r²SCAN (our DFT code). The gap with vibrations is from one snapshot, so its difference from the gap at rest is noisy. A gap is at Γ. It passes over one filled level for every 20 anions, and up to as many empty ones that are spread over fewer than ten atoms. The optical permittivity is from r²SCAN in VASP.", "check_against_measurements": {"summary": "Barriers for holes were compared with 18 photoemission values from three groups, mostly of simple oxides on GaN. A change of insulator within one group's values was 0.63 eV off, against 1.03 eV for predicting no change, but among the metal oxides alone it was hardly better than predicting no change. Barriers for electrons failed the same check (1.6 eV off, no better than no change), and oxynitrides, the interface's own dipole and the other properties are unchecked.", "properties": {"barrier for holes": {"bar": "missed, with an error in a change of 0.63 eV, where 0.5 was allowed and predicting no change gives 1.03", "least_change_taken_as_resolved": "0.65 eV"}}, "failed": {"barrier for electrons": "an error in a change of 1.63 eV, against a bar of 0.50 and 1.60 for predicting no change"}}, "known_limit": "Against 12 measured cases on GaN and SiC, ten of this method's conduction edges were within about 0.8 eV, as often high as low. MgO's was about 3 eV too low, and that of an oxide of Al and Ti 1.5 eV too high. So a change in the barrier for electrons between insulators was no better than predicting none.", "caveats": ["By our own rule, a cell is partly crystallised if its cations' strongest Bragg peak is over half a perfect crystal's. Glassy ones have 0.15 to 0.4 of it, and some lie between.", "The hybrid's gaps of these glasses can miss those of real films by about 2 eV either way. Silica's is 9.9 eV against a measured 8.9 (Afanas'ev and Stesmans, 2000), and MgO's barriers on GaN are 2.3 eV for holes and 0.1 for electrons, against a measured 1.2 and 2.8 (Supardan and colleagues, 2019)."], "quench_ps": 14.7, "partly_crystallised": false, "density_g_cm3": 2.507, "optical_permittivity_zz": 2.445, "gap_ev": {"r2scan": 3.503, "hse06": 4.633, "dielectric_dependent_pbe0": 6.98, "dielectric_dependent_pbe0_with_vibrations": 6.815}, "cations": {"Nb": {"anions_around": 5.833, "median_bond_angstrom": 2.012}, "P": {"anions_around": 4.0, "median_bond_angstrom": 1.558}}, "largest_force_left_ev_angstrom": 0.044, "structure_from_learned_potential": {"lattice_angstrom": [[11.998, 0.0, 0.0], [0.0, 11.998, 0.0], [0.0, 0.0, 11.998]], "sites_fractional": [["O", 0.1559, 0.4631, 0.528], ["Nb", 0.2622, 0.3504, 0.5752], ["P", 0.1617, 0.5819, 0.4737], ["O", 0.2131, 0.6678, 0.5415], ["P", 0.1763, 0.4765, 0.8138], ["P", 0.3508, 0.8441, 0.238], ["O", 0.9339, 0.4917, 0.3046], ["O", 0.8025, 0.5827, 0.5298], ["O", 0.0327, 0.6063, 0.4453], ["O", 0.366, 0.2159, 0.6201], ["O", 0.0554, 0.6466, 0.2448], ["O", 0.7179, 0.2897, 0.6619], ["O", 0.6618, 0.4062, 0.4895], ["P", 0.0703, 0.1511, 0.7692], ["O", 0.9534, 0.1636, 0.5208], ["O", 0.0499, 0.4777, 0.7624], ["Nb", 0.1754, 0.0851, 0.0361], ["P", 0.902, 0.3712, 0.2677], ["Nb", 0.6784, 0.6102, 0.9179], ["P", 0.4662, 0.1472, 0.5884], ["O", 0.5866, 0.3034, 0.0284], ["O", 0.6612, 0.7564, 0.4465], ["O", 0.5634, 0.483, 0.9215], ["O", 0.7075, 0.5398, 0.301], ["O", 0.0641, 0.2798, 0.7332], ["P", 0.7487, 0.3747, 0.7594], ["P", 0.5844, 0.0818, 0.1899], ["O", 0.5729, 0.4157, 0.2051], ["O", 0.5074, 0.8948, 0.4622], ["O", 0.3652, 0.9475, 0.3225], ["O", 0.4032, 0.3078, 0.1391], ["O", 0.2467, 0.7811, 0.2515], ["O", 0.1537, 0.2333, 0.5215], ["O", 0.1909, 0.6573, 0.0443], ["O", 0.7146, 0.5178, 0.0815], ["P", 0.9799, 0.3798, 0.7081], ["O", 0.8689, 0.6917, 0.3413], ["P", 0.9646, 0.6189, 0.3331], ["P", 0.5237, 0.3115, 0.143], ["O", 0.3668, 0.5956, 0.2024], ["O", 0.3681, 0.8865, 0.1187], ["O", 0.4262, 0.6946, 0.711], ["O", 0.5652, 0.6199, 0.1781], ["P", 0.6548, 0.5204, 0.1891], ["P", 0.0836, 0.1261, 0.5255], ["O", 0.8769, 0.353, 0.788], ["O", 0.5801, 0.6087, 0.591], ["O", 0.4693, 0.0652, 0.1279], ["O", 0.9439, 0.3943, 0.5942], ["P", 0.4263, 0.9771, 0.0337], ["O", 0.9789, 0.2657, 0.9714], ["O", 0.9995, 0.3326, 0.1935], ["O", 0.648, 0.7194, 0.9995], ["O", 0.1136, 0.0347, 0.4534], ["O", 0.2156, 0.5607, 0.3569], ["P", 0.6733, 0.2942, 0.5375], ["O", 0.4965, 0.5957, 0.376], ["P", 0.5659, 0.3567, 0.9072], ["P", 0.9282, 0.1459, 0.955], ["O", 0.6251, 0.6792, 0.7824], ["O", 0.3266, 0.0379, 0.9837], ["O", 0.7034, 0.955, 0.521], ["P", 0.9347, 0.6132, 0.995], ["O", 0.5825, 0.2123, 0.2112], ["O", 0.1635, 0.1322, 0.8468], ["O", 0.5892, 0.8128, 0.6338], ["O", 0.7914, 0.3507, 0.2224], ["O", 0.9539, 0.1243, 0.8177], ["O", 0.4213, 0.0892, 0.4666], ["O", 0.7213, 0.4906, 0.7383], ["Nb", 0.2017, 0.6018, 0.2008], ["O", 0.5587, 0.2328, 0.5351], ["P", 0.6332, 0.8567, 0.5198], ["O", 0.4797, 0.3039, 0.8406], ["O", 0.2028, 0.5999, 0.84], ["O", 0.1816, 0.0176, 0.1604], ["O", 0.174, 0.2374, 0.0738], ["O", 0.863, 0.1058, 0.3314], ["O", 0.1719, 0.4068, 0.918], ["O", 0.9214, 0.307, 0.3835], ["O", 0.0837, 0.0887, 0.6568], ["O", 0.5146, 0.0634, 0.66], ["O", 0.3628, 0.393, 0.4876], ["P", 0.5437, 0.6931, 0.6828], ["Nb", 0.0802, 0.3645, 0.0569], ["Nb", 0.6792, 0.5905, 0.4636], ["O", 0.6832, 0.0284, 0.1491], ["O", 0.7559, 0.2147, 0.4769], ["O", 0.6918, 0.3233, 0.8633], ["O", 0.1756, 0.4616, 0.1486], ["O", 0.5546, 0.0388, 0.3163], ["O", 0.2556, 0.4305, 0.7277], ["O", 0.8414, 0.5941, 0.9074], ["P", 0.8746, 0.1884, 0.4176], ["P", 0.4652, 0.9923, 0.3951], ["O", 0.4573, 0.7723, 0.2663], ["O", 0.9875, 0.4954, 0.0185], ["P", 0.1552, 0.6966, 0.9272], ["O", 0.9056, 0.6791, 0.0923], ["P", 0.4687, 0.6375, 0.2646], ["O", 0.0129, 0.0645, 0.0087], ["O", 0.0265, 0.6731, 0.9159], ["O", 0.1901, 0.8073, 0.8941], ["O", 0.81, 0.1335, 0.9735], ["O", 0.5115, 0.9274, 0.9656]]}, "structure_after_r2scan": {"lattice_angstrom": [[12.445, 0.045, 0.026], [0.045, 11.171, -0.416], [0.026, -0.416, 11.929]], "sites_fractional": [["O", 0.1587, 0.4935, 0.548], ["Nb", 0.2521, 0.3562, 0.5596], ["P", 0.1568, 0.612, 0.4856], ["O", 0.199, 0.7176, 0.5473], ["P", 0.1736, 0.4841, 0.8224], ["P", 0.3495, 0.8446, 0.2443], ["O", 0.9277, 0.5051, 0.3099], ["O", 0.8045, 0.6023, 0.5276], ["O", 0.0329, 0.621, 0.4534], ["O", 0.379, 0.2627, 0.6206], ["O", 0.0607, 0.6504, 0.2524], ["O", 0.7412, 0.2887, 0.657], ["O", 0.6779, 0.4058, 0.4877], ["P", 0.0638, 0.1284, 0.7542], ["O", 0.9527, 0.1539, 0.5007], ["O", 0.0515, 0.4849, 0.7739], ["Nb", 0.1615, 0.0232, 0.0106], ["P", 0.9056, 0.375, 0.261], ["Nb", 0.6867, 0.628, 0.9249], ["P", 0.4663, 0.171, 0.5937], ["O", 0.5864, 0.297, 0.0117], ["O", 0.6551, 0.7702, 0.4584], ["O", 0.5717, 0.4945, 0.9204], ["O", 0.7104, 0.5587, 0.2987], ["O", 0.064, 0.2697, 0.7368], ["P", 0.7638, 0.3816, 0.7614], ["P", 0.5911, 0.0512, 0.1782], ["O", 0.5952, 0.4042, 0.2044], ["O", 0.4987, 0.9076, 0.4655], ["O", 0.3667, 0.9664, 0.3205], ["O", 0.4261, 0.291, 0.1478], ["O", 0.2489, 0.7851, 0.2703], ["O", 0.1455, 0.2286, 0.5229], ["O", 0.1913, 0.6728, 0.0629], ["O", 0.715, 0.5227, 0.0773], ["P", 0.9865, 0.3791, 0.7127], ["O", 0.886, 0.7297, 0.3541], ["P", 0.9689, 0.6391, 0.3404], ["P", 0.5414, 0.2973, 0.1344], ["O", 0.3665, 0.5819, 0.2107], ["O", 0.361, 0.8678, 0.1202], ["O", 0.4345, 0.6904, 0.7271], ["O", 0.5589, 0.6148, 0.1774], ["P", 0.6598, 0.5244, 0.187], ["P", 0.0773, 0.1131, 0.5073], ["O", 0.8856, 0.3577, 0.7909], ["O", 0.5883, 0.6133, 0.6004], ["O", 0.4784, 0.042, 0.1186], ["O", 0.956, 0.3925, 0.5978], ["P", 0.4174, 0.9518, 0.028], ["O", 0.9704, 0.2518, 0.9677], ["O", 0.0065, 0.3287, 0.1962], ["O", 0.662, 0.7441, 0.0176], ["O", 0.1131, 0.021, 0.4244], ["O", 0.2137, 0.5722, 0.3709], ["P", 0.6872, 0.2894, 0.5378], ["O", 0.5, 0.5886, 0.3781], ["P", 0.5801, 0.3595, 0.8956], ["P", 0.9228, 0.1238, 0.9397], ["O", 0.6292, 0.7038, 0.7942], ["O", 0.3236, 0.0257, 0.9901], ["O", 0.678, 0.9873, 0.5408], ["P", 0.9303, 0.614, 0.0147], ["O", 0.6104, 0.1902, 0.1818], ["O", 0.1538, 0.0962, 0.8254], ["O", 0.5718, 0.833, 0.6451], ["O", 0.804, 0.3545, 0.2032], ["O", 0.95, 0.1047, 0.8001], ["O", 0.4292, 0.1204, 0.4623], ["O", 0.7348, 0.5046, 0.7423], ["Nb", 0.204, 0.5997, 0.2147], ["O", 0.5737, 0.2378, 0.5517], ["P", 0.6161, 0.8776, 0.5336], ["O", 0.5094, 0.3008, 0.8128], ["O", 0.1905, 0.6219, 0.856], ["O", 0.1605, 0.9799, 0.1431], ["O", 0.1577, 0.2032, 0.0502], ["O", 0.8646, 0.0903, 0.3075], ["O", 0.1709, 0.41, 0.9229], ["O", 0.9101, 0.3091, 0.377], ["O", 0.0705, 0.0671, 0.6331], ["O", 0.4865, 0.0731, 0.663], ["O", 0.3219, 0.375, 0.4416], ["P", 0.5468, 0.7032, 0.6971], ["Nb", 0.0824, 0.3442, 0.053], ["Nb", 0.6819, 0.5952, 0.4691], ["O", 0.6773, 0.9703, 0.1463], ["O", 0.759, 0.1991, 0.4663], ["O", 0.7074, 0.33, 0.863], ["O", 0.1787, 0.4509, 0.1505], ["O", 0.5562, 0.0401, 0.3115], ["O", 0.2503, 0.4389, 0.7328], ["O", 0.8449, 0.6041, 0.9193], ["P", 0.8735, 0.1787, 0.4007], ["P", 0.4672, 0.0075, 0.3929], ["O", 0.4531, 0.7735, 0.2751], ["O", 0.9872, 0.4917, 0.0218], ["P", 0.143, 0.7139, 0.9559], ["O", 0.8959, 0.6773, 0.1193], ["P", 0.4676, 0.6286, 0.2688], ["O", 0.0033, 0.035, 0.9869], ["O", 0.0204, 0.6941, 0.9498], ["O", 0.1679, 0.8403, 0.9319], ["O", 0.8084, 0.1095, 0.9546], ["O", 0.4849, 0.8815, 0.9499]]}, "run_times": ["r²SCAN and HSE06 on the channel's crystal in our DFT code (4 atoms): 11 s on 16 vCPUs (Intel Xeon).", "melt, quench and vibrations of the glass with PET-MAD, 6 runs (105 atoms): 2,939 to 4,250 s each on 4 vCPUs (AMD EPYC).", "r²SCAN relaxation of the glass in our DFT code, 6 runs (105 atoms): 269 to 955 s each on 16 vCPUs (Intel Xeon).", "levels of the glass in our DFT code, once with HSE06 and twice with dielectric-dependent PBE0, 6 runs (105 atoms): 385 to 1,620 s each on 16 vCPUs (Intel Xeon).", "melt and quench of the insulator on the channel with PET-MAD, 10 runs (282 atoms): 523 to 1,828 s each on 16 vCPUs (AMD EPYC, Intel Xeon).", "r²SCAN relaxation of the stack in our DFT code, 10 runs (372 atoms): 819 to 1,743 s each on 16 vCPUs (Intel Xeon)."]}